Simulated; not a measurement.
{"property": "capture of carriers at a defect's level", "host": "silicon", "formula": "Si", "space_group": "Fd-3m", "defect": "B on a site of Si next to S on a site of Si", "symbol": "B_Si–S_Si", "level": "(+1/0)", "series": ["Capture at the levels of B_Si–S_Si in silicon", "Capture at the (+1/0) level of B_Si in silicon, alone and with a neighbouring defect", "Capture at the (+1/0) level of S_Si in silicon, alone and with a neighbouring defect"], "method": "Every value is calculated by DFT, and not measured, in our plane-wave PAW DFT code. Each is under its method's name: the screened hybrid HSE06; DD-r²SCAN, which is r²SCAN with a share of 1/ε∞ = 0.089 of unscreened exact exchange; the middle-range hybrid HISS; or plain r²SCAN, whose gap is too narrow. The cell has 216 sites, on r²SCAN's lattice, with a shifted 2×2×2 k-mesh and smooth cutoffs centred on 300 eV (HSE06 and HISS) and 330 eV (DD-r²SCAN and r²SCAN). Each charge's start came from a search of many sites, shapes and spins in r²SCAN and HSE06, on an earlier build. HSE06 relaxed those starts. To find two states that a downhill path joins, one charge's structure is then given the other charge and relaxed. Each method relaxed both states at those spins, and followed each along the line through the minima, with closed shells kept unpolarised. Lower electronic states were searched for at both minima's structures, and not at the other points. The points take a looser SCF tolerance than the default, which moved a test's energy by under 0.2 meV. Where the carrier leaves its orbital on the defect, the difference of the two curves is extended as a straight line. Levels have Kumagai and Oba's correction (Phys. Rev. B 89, 195205), and count from that method's own band edges. Cross-sections follow Alkauskas, Yan and Van de Walle (Phys. Rev. B 90, 075202), on each method's anharmonic curves. All take HSE06's electron–phonon coupling with the bands within 26 meV of the edge, uncorrected for the cell's charge, and a point charge's Sommerfeld factor at HSE06's harmonic mean mass. That analysis is by our own code. There is no spin–orbit coupling, dispersion term, vibrational entropy or narrowing of the gap by vibrations.", "lab_check": {"result": "This kind missed most of the marks that were set before it was compared with measurements. Only its levels passed. The figures are HSE06's, mostly for Si, Ge and GaN, and no gate oxide or silicon nitride was checked.", "levels": "Passed in HSE06 and DD-r²SCAN, and missed in the other two. 55 of 57 were found, and missed by 0.13 eV on average (10% of the gap), and by up to 0.67. DD-r²SCAN's missed by 0.13, HISS's by 0.18 and r²SCAN's by 0.28. Differences within a host missed by 0.14 eV, which is 90% of their mean size, though those over 0.2 eV had the right sign in 93% of pairs. The only three in oxides (Ga₂O₃ and ZnO) were all about 0.4 eV too shallow (34 to 71% of their depth). HSE06's gaps of GaN and AlN are 8% too narrow, and the other hybrids' 5 to 16% too wide. Oxides' gaps may be further off.", "relaxation_energies": "Missed. 20 were too large by 0.17 eV on average (53% of the measured mean), as an offset and not a factor, and the other hybrids' were larger still. In GaN about 0.07 eV of that comes from how the measured ones are defined. Changes within a host were good to 28%, and those over 0.1 eV had the right sign in 96% of pairs. Ten phonon energies were 37% too low, largely as they leave out the ions beyond the cell.", "light": "Missed. All 16 energies were too low, by 0.45 eV on average (17%; DD-r²SCAN's missed by 12% and HISS's by 11%) and by up to 1.3 in ZnO, though changes over 0.2 eV within a host all had the right sign. Ten widths in GaN were within 11% on average, but their order was unreliable.", "cross_sections": "Missed badly. 30 of 44 got a value. The 16 that release under three times their relaxation energy were off by a median factor of 10, and by up to 10⁵. The other 14 were off by a median factor of about 6,000, and by up to 10¹⁰ or more, nearly all too low, as were all 7 at attractive centres.", "barriers": "Missed. The cross-sections' own had a value for only 11, which missed by 0.02 eV on average, or as much as their size. Of the 16 classical barriers on the curves, 8 were under 0.1 eV, and the rest were 0.12 to 2.3 eV. So a high barrier or a small cross-section here doesn't show that the real capture is slow."}, "known_error": "A random sample, of 69 levels of 25 defects, was repeated in HSE06 in a cell about twice as large, at one k-point. In gaps over 2 eV the levels moved by 0.3% of the gap on average, the relaxation energies by 1.5% of their mean and the barriers by 5% of theirs. In narrower gaps those were 1.3%, 7% and 27%, the last mostly in a few cases. Cross-sections typically moved under twofold, but at worst by over 10⁵ (in Ge). By the later, fuller set of those repeats, about one in nine distances between the minima, and one in seven Huang–Rhys factors, moved by 10% or more. Searching 26 crossings in all coordinates changed their barriers by about 20% of their mean, and lowered 5 by over 0.1 eV. In a small cell, VASP's HSE06 repeated 172 sums of the two relaxation energies to 0.3% of their mean in the wider gaps, and to 0.5% in the narrower. In one more it ended in another electronic state, and was 55% higher. A barrier that rests on an extended curve is rough. Searching 61 defects again, with three times the random moves, found a lower state at 7 of their 183 stable charges (4%).", "definitions": "Q is the mass-weighted distance along the straight line from the higher charge's minimum (x = 0) to the lower's (x = 1). A charge's relaxation energy is its energy at the other's structure above its own minimum. Its phonon energy is from the cell's curvature along Q about that minimum, and its Huang–Rhys factor counts the phonons in its relaxation. A barrier on the curves is the least classical energy at which the two states meet, with the carrier at its band's edge. Tunnelling or a crossing off the line can make a real activation energy far lower, and a repulsive centre's field adds to it. Marcus's is (released − λ)²/4λ, for the mean relaxation energy λ, where the two are within twofold. A capture is inverted if it releases more than the final charge's relaxation energy. Light's energies are vertical ones, between the level and that band's edge. They're given where they lie in the gap and both charges keep the carrier on the defect, and don't show that it glows. A width is at half height, for a Gaussian. It takes one vibration along the line for all those in the cell, and so is narrower than they would give wherever soft and stiff ones both take part. A cross-section is for direct capture by many phonons alone, into one final structure, and is the coefficient over √(3kT/m), with the density-of-states mass. It leaves out capture through excited or hydrogen-like states, other vibrations, Auger capture and light, so a real one can be far larger. The carrier is taken to be in its band, though many oxides trap holes by themselves. A host's atom between the sites, with an empty site beside it, has sometimes just swung aside by about 1 Å, with its bonds whole. A small v is a vacancy.", "band_gap_eV": {"HSE06": 1.14, "DD-r²SCAN": 1.15, "HISS": 1.42, "r²SCAN": 0.77}, "level_above_valence_band_eV": {"HSE06": 0.85, "DD-r²SCAN": 0.76, "HISS": 1.11, "r²SCAN": 0.52}, "distance_between_the_minima_u½Å": {"HSE06": 0.64, "DD-r²SCAN": 0.66, "HISS": 0.79, "r²SCAN": 0.53}, "longest_move_of_an_atom_Å": {"HSE06": 0.04, "DD-r²SCAN": 0.05, "HISS": 0.07, "r²SCAN": 0.03}, "states": [{"charge": 1, "net_spin_μB": 0, "structure_in_HSE06": "One B lies 0.51 Å from a 4-fold site of Si, with 3 Si at 2.05 Å. One S lies on a 4-fold site of Si, with 3 Si at 2.33 Å and 1 B at 2.98 Å. Those two atoms are 2.98 Å apart.", "relaxation_energy_eV": {"HSE06": 0.05, "DD-r²SCAN": 0.05, "HISS": 0.07, "r²SCAN": 0.03}, "phonon_energy_meV": {"HSE06": 30, "DD-r²SCAN": 31, "HISS": 31, "r²SCAN": 32}, "Huang_Rhys_factor": {"HSE06": 1.5, "DD-r²SCAN": 1.6, "HISS": 2.4, "r²SCAN": 1.0}}, {"charge": 0, "net_spin_μB": 1, "structure_in_HSE06": "One B lies 0.55 Å from a 4-fold site of Si, with 3 Si at 2.01 Å. One S lies on a 4-fold site of Si, with 3 Si at 2.32 Å. Those two atoms are 3.07 Å apart.", "relaxation_energy_eV": {"HSE06": 0.04, "DD-r²SCAN": 0.04, "HISS": 0.06, "r²SCAN": 0.03}, "phonon_energy_meV": {"HSE06": 29, "DD-r²SCAN": 30, "HISS": 30, "r²SCAN": 31}, "Huang_Rhys_factor": {"HSE06": 1.4, "DD-r²SCAN": 1.5, "HISS": 2.1, "r²SCAN": 0.99}}], "electron_capture": {"reaction": "B_Si–S_Si(+1) + e⁻ → B_Si–S_Si(0)", "centre": "attractive", "energy_released_eV": {"HSE06": 0.29, "DD-r²SCAN": 0.38, "HISS": 0.31, "r²SCAN": 0.26}, "barrier_rests_on_an_extended_curve_in": "HSE06, DD-r²SCAN, HISS and r²SCAN", "barrier_on_the_curves_eV": {"HSE06": "0.5 to 1.2, by where the extension begins", "DD-r²SCAN": "0.7 to 1.8, by where the extension begins", "HISS": 0.3, "r²SCAN": "0.5 to 0.8, by where the extension begins"}, "Marcus's_barrier_eV": {"HSE06": 0.36, "DD-r²SCAN": 0.62, "HISS": 0.21, "r²SCAN": 0.39}, "emitted_light_eV": {"HSE06": 0.25, "DD-r²SCAN": 0.34, "HISS": 0.25, "r²SCAN": 0.22}, "its_width_at_0_K_eV": {"HSE06": 0.07, "DD-r²SCAN": 0.08, "HISS": 0.09, "r²SCAN": 0.07}, "absorbed_light_that_frees_the_carrier_eV": {"HSE06": 0.34, "DD-r²SCAN": 0.43, "HISS": 0.38, "r²SCAN": 0.29}, "doubts_on_the_cross_section": "An attractive centre often captures much faster through its hydrogen-like states.", "direct_multiphonon_cross_section_at_300_K_cm²": {"HISS": 1.7e-15}, "in_HSE06": {"coupling_eV_per_u½Å": 0.06, "coupling_taken_at": "B_Si–S_Si(0)", "Sommerfeld_factor_at_300_K": 7.4}}, "hole_capture": {"reaction": "B_Si–S_Si(0) + h⁺ → B_Si–S_Si(+1)", "centre": "neutral", "energy_released_eV": {"HSE06": 0.85, "DD-r²SCAN": 0.76, "HISS": 1.11, "r²SCAN": 0.52}, "barrier_rests_on_an_extended_curve_in": "r²SCAN", "barrier_on_the_curves_eV": {"HSE06": "over 2.5", "DD-r²SCAN": "over 2.5", "HISS": "over 2.5", "r²SCAN": 1.43}, "Marcus's_barrier_eV": {"HSE06": "over 2.5", "DD-r²SCAN": "over 2.5", "HISS": "over 2.5", "r²SCAN": 1.87}, "emitted_light_eV": {"HSE06": 0.8, "DD-r²SCAN": 0.72, "HISS": 1.04, "r²SCAN": 0.49}, "its_width_at_0_K_eV": {"HSE06": 0.09, "DD-r²SCAN": 0.09, "HISS": 0.12, "r²SCAN": 0.08}, "absorbed_light_that_frees_the_carrier_eV": {"HSE06": 0.89, "DD-r²SCAN": 0.81, "HISS": 1.17, "r²SCAN": 0.55}, "doubts_on_the_cross_section": "In HSE06 the capture releases over three times its relaxation energy, where one vibration gives far too little, and other routes usually take over.", "direct_multiphonon_cross_section_at_300_K_cm²": {"HSE06": "under 1e-24", "DD-r²SCAN": "under 1e-24", "HISS": "under 1e-24", "r²SCAN": 1.2e-23}, "in_HSE06": {"coupling_eV_per_u½Å": 0.013, "coupling_taken_at": "B_Si–S_Si(+1)", "Sommerfeld_factor_at_300_K": 1.0}}, "agreement_between_methods": {"the_level_lies": {"in the gap's upper half": "HSE06, DD-r²SCAN, HISS and r²SCAN"}, "the_electron's_capture_is": {"inverted": "HSE06, DD-r²SCAN, HISS and r²SCAN"}, "the_hole's_capture_is": {"inverted": "HSE06, DD-r²SCAN, HISS and r²SCAN"}, "range_of_λ_among_the_hybrids_as_percent_of_its_mean": 48}, "atoms_in_HSE06": {"orbital_that_takes_the_carrier": "By Löwdin's projections at x = 0.5 and one k-point, which can make like atoms differ, it has 35% on B1 (mostly p), and 11% on the half of the atoms that is furthest from the defect.", "bonds_and_near_distances_that_change_most_Å_from_+1_to_0": ["Si2–B1 2.046 → 2.014", "Si1–B1 2.046 → 2.014", "Si3–B1 2.046 → 2.014", "Si9–Si2 2.379 → 2.360", "Si1–Si8 2.379 → 2.360", "Si7–Si3 2.379 → 2.360"], "columns": "atom | place at x = 0, in Å from the defect's middle | move to x = 1, in Å | moments at x = 0 and 1, in μB", "nearest_atoms": ["B1 | -0.86 0.86 0.86 | -0.02 0.02 0.02 | 0.00 0.27", "S1 | 0.86 -0.86 -0.86 | 0.02 -0.03 -0.03 | 0.00 0.04", "Si1 | 0.64 1.84 1.85 | -0.03 0.00 0.00 | 0.00 0.05", "Si2 | -1.85 -0.64 1.85 | 0.00 0.03 0.00 | 0.00 0.05", "Si3 | -1.85 1.85 -0.64 | 0.00 0.00 0.03 | 0.00 0.05", "Si4 | -0.52 -2.19 -2.19 | 0.01 -0.01 -0.01 | 0.00 0.03", "Si5 | 2.19 0.52 -2.19 | 0.01 -0.01 -0.01 | 0.00 0.03", "Si6 | 2.19 -2.19 0.52 | 0.01 -0.01 -0.01 | 0.00 0.03", "Si7 | -3.29 3.29 0.59 | 0.00 0.00 -0.02 | 0.00 0.03", "Si8 | -0.59 3.29 3.29 | 0.02 0.00 0.00 | 0.00 0.03", "Si9 | -3.29 0.59 3.29 | 0.00 -0.02 0.00 | 0.00 0.03"]}, "curves_in_HSE06": {"columns": "x | Q in u½Å | the cell's energy in eV above its own minimum, of B_Si–S_Si(+1) | of B_Si–S_Si(0). Brackets mark a point that the curve leaves out, as one charge's electrons are changing their state there or before it, and a dash one that wasn't obtained.", "points": ["-8.03 | -5.16 | 2.582 | –", "-5.77 | -3.71 | 1.384 | (1.617)", "-3.69 | -2.37 | 0.588 | (0.788)", "-1.75 | -1.12 | 0.136 | 0.278", "0.00 | 0.00 | 0.000 | 0.039", "0.25 | 0.16 | 0.003 | 0.022", "0.50 | 0.32 | 0.011 | 0.010", "0.75 | 0.48 | 0.026 | 0.003", "1.00 | 0.64 | 0.046 | 0.000", "2.85 | 1.83 | 0.386 | 0.152", "4.63 | 2.98 | 1.043 | 0.617", "6.39 | 4.11 | 2.020 | 1.411", "8.21 | 5.28 | 3.394 | 2.609"]}, "host_crystal": {"primitive_cell_Å": ["0.0000 2.7221 -2.7221", "-2.7221 -2.7221 0.0000", "0.0000 2.7221 2.7221"], "supercell_matrix": [[-3, -6, -3], [-3, 0, 3], [-3, 0, -3]], "nearest_image_Å": 16.3, "means_over_directions_in_HSE06": {"optical_permittivity": 11.22, "static_permittivity": 11.2}, "masses_of_one_band_and_valley_in_HSE06": {"electron": {"density_of_states": 0.32, "harmonic_mean": 0.26}, "hole": {"density_of_states": 0.57, "harmonic_mean": 0.22}}}, "run_times": ["HSE06 relaxation and search for lower electronic states in our DFT code, 3 runs (216 atoms): 27 to 35 s each on one H100.", "HSE06 in our DFT code: both charges' relaxations, the points of both curves, and the searches for lower electronic states (216 atoms): 282 s on one H100.", "HSE06 relaxation of the perfect supercell, and band edges in the primitive cell, in our DFT code (216 atoms): 23 s on one H200.", "HSE06 electron–phonon couplings with the band edges in our DFT code (216 atoms): 262 s on one H100.", "DD-r²SCAN in our DFT code: both charges' relaxations, the points of both curves, and the searches for lower electronic states (216 atoms): 380 s on one H100.", "DD-r²SCAN relaxation of the perfect supercell, and band edges in the primitive cell, in our DFT code (216 atoms): 18 s on one H200.", "HISS in our DFT code: both charges' relaxations, the points of both curves, and the searches for lower electronic states (216 atoms): 288 s on one H100.", "HISS relaxation of the perfect supercell, and band edges in the primitive cell, in our DFT code (216 atoms): 29 s on one H100.", "r²SCAN in our DFT code: both charges' relaxations, the points of both curves, and the searches for lower electronic states (216 atoms): 1,805 s on 32 vCPUs (AMD EPYC 9755).", "r²SCAN relaxation of the perfect supercell, and band edges in the primitive cell, in our DFT code (216 atoms): 31 s on 32 vCPUs (AMD EPYC)."]}